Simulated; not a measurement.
{"formula": "LiTlCoF6", "space_group": "P4_2nm", "property": "Bader charges", "method": {"name": "r²SCAN+U (U = 2.3 eV on Co), with Bader's analysis of the density", "program": "our DFT code", "known_error": "In our tests on over 100 crystals, our DFT code's and VASP's mean charges of an element differed by 0.01 e in the median, and by about 0.3 e at most, in perchlorates, where our DFT code's match a calculation with all the electrons."}, "notes": ["A Bader charge is not an oxidation state: in a salt it's usually smaller, and in an alloy it also counts how the atoms share the space.", "Our own script averages the atoms' charges, and gives any maximum of the density on a bond between two like atoms of a non-metal or metalloid to those atoms.", "The values leave out spin–orbit coupling.", "The remaining notes are on the crystal's structure and ground state.", "In our tests on five chlorides and bromides, the gap in r²SCAN with a U was up to 1.5 eV too narrow. We have tested no fluoride, whose gap may be several eV too narrow.", "r²SCAN+U can choose the wrong magnetic order, or give one to a crystal that really has none."], "caution": "The crystal's structure or ground state is in some doubt; see the notes after the results.", "values": {"mean_charges_e": {"Li": 0.93, "Tl": 1.95, "Co": 1.56, "F": -0.74}, "mean_basin_volumes_Å3": {"Li": 3.1, "Tl": 15.0, "Co": 9.2, "F": 14.2}}, "structure": {"cell": {"a": 4.819, "c": 9.719}, "sites": [["Li", "2a", 0, 0, 0], ["Tl", "2a", 0, 0, 0.3342], ["Co", "2a", 0, 0, 0.6676], ["F", "4c", 0.1829, 0.1829, 0.8346], ["F", "4c", 0.1993, 0.1993, 0.5098], ["F", "4c", 0.203, 0.203, 0.1609]], "relaxed_in": "r²SCAN+U (U = 2.3 eV on Co)", "starting_structure": "a calculated one from the Alexandria database"}, "ground_state": {"method": "r²SCAN+U", "program": "our DFT code", "energy_above_hull_meV_per_atom": 25, "magnetic_order": "antiferromagnetic", "kind_of_order_is_decided_in_this_method": false}, "notes_on_the_results": {"notes": ["The remaining notes are on the crystal's structure and ground state.", "The magnetic order is undecided, since the lowest states are too close to rank with confidence.", "The gap depends on the order: in r²SCAN+U and on the same k-points, another state, with a net moment of 3.0 μB per formula unit, has a gap that is 0.08 eV narrower."]}, "run_times": {"this_property": ["Our DFT code, r²SCAN+U single point with Bader charges (36 atoms, 96 k-points, spin-polarised): 3.1 min on 16 vCPUs (Intel Xeon)."]}}